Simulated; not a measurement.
{"formula": "InWO4F", "space_group": "C2/m", "property": "elastic stiffness", "method": {"name": "r²SCAN, from the stresses under small strains with the atoms relaxed, at 0 K", "program": "dft", "known_error": "In our tests of r²SCAN on semiconductors and insulators without moments, the bulk modulus was typically 6% from the measured one (167 crystals), and the shear modulus 4%, mostly too high (57)."}, "notes": ["The values leave out spin–orbit coupling.", "The remaining notes are on the crystal's structure and ground state.", "In a wide-gap oxide of Ti, V, Nb, Ta, Mo or W, the gap in r²SCAN is typically 0 to 15% below the measured edge of absorption, by our tests."], "caution": "Some of these results are doubtful; see the notes after them.", "structure": {"cell": {"a": 9.167, "b": 7.122, "c": 8.353, "beta": 118.08}, "sites": [["In", "4i", 0.1784, 0, 0.1911], ["W", "4i", 0.3625, 0, 0.7041], ["O", "4i", 0.2254, 0, 0.4672], ["O", "4i", 0.4315, 0, 0.2611], ["O", "8j", 0.1724, 0.2976, 0.1953], ["F", "4i", 0.0816, 0, 0.9074]], "relaxed_in": "r²SCAN", "starting_structure": "a calculated one from the Alexandria database"}, "values": {"bulk_modulus_GPa": null, "shear_modulus_GPa": null, "young_modulus_GPa": null, "poisson_ratio": null, "elastically_stable": null, "elastic_constants_GPa": null, "density_g_per_cm3": 5.27}, "ground_state": {"method": "r²SCAN", "program": "dft", "energy_above_hull_meV_per_atom": 29, "magnetic_order": "none"}, "notes_on_the_results": {"notes": ["A strain of about 1% moves atoms by up to 0.27 Å, too far for the stresses to be taken as linear in it, so there are no reliable elastic constants. The crystal is very soft along that motion, or unstable. Atoms of the site O2, counting that element's sites in the structure's order, move furthest, one of them roughly along b, under the strain ε₂ = −1%, ε₄ = +1.5% (x along a and y in the plane of a and b).", "A linear fit to the stresses all the same gives, in GPa, C₁₁ = 34.7, C₁₂ = 13.1, C₁₃ = 19.0, C₂₂ = 144, C₂₃ = 8.1, C₃₃ = 64.9, C₄₄ = −14.2, C₅₅ = 12.7, C₆₆ = 7.8, C₁₅ = 3.9, C₂₅ = −0.4, C₃₅ = 22.6, C₄₆ = 6.0 (atoms relaxed under strains of about 1%, x along a and y in the plane of a and b). By those the crystal would be mechanically unstable, but such a fit can't show that it is. These numbers may be far off, and don't count as results."]}, "run_times": {"this_property": ["r²SCAN relaxation in a fixed cell for the elastic constants, 8 runs (14 atoms, 75 k-points): from 11 s (5 steps) to 26 s (8 steps) on 16 vCPUs (AMD EPYC), summing to 2.1 min."]}}